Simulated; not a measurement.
{"formula": "Ti6RhGa5", "space_group": "Immm", "property": "orbital make-up of the electronic states", "method": {"name": "r²SCAN, with Löwdin's projections of the states", "program": "our DFT code", "known_error": "In our tests on 61 crystals, our DFT code and VASP agreed within 0.05 eV on a centre and 1 point on a share nine times in ten, but another choice of orbitals often changes a share by 10 to 60% of itself, and typically moves a centre by 0.1 eV, or by 0.3 for an early metal's d and 0.7 for a metal's p."}, "notes": ["Our DFT code projects the states on free atoms' orbitals, made orthogonal by Löwdin's method, and our own script averages over energy, so counts and shares are approximate.", "A shell's centre is the mean energy of the middle 80% of its filled states, over all its element's atoms, and its marks are the means around their 10% and 90% points. Its count includes its share of the bonds, so a formally empty shell has one too.", "Energies are from the Fermi level, and states are counted down to −12 eV, or −17 for Ti 3d, Ga 4s and Ga 4p. A shell may have gaps between its marks, so its centre is a mean and needn't be a level. Weight in a distant band can pull a mark far out, and the centre too.", "Densities of states are of both spins, and are converged to about 5%, except beside narrow peaks and in dips. Those at the Fermi level are averaged over about 0.1 eV, so beside a steep edge they take in its tail.", "The rest of the states lies in shells that aren't named, such as most elements' outer s, or in no orbital, as between the atoms. Most metals' empty p shells aren't projected on, so their neighbours' counts and shares take in part of that weight."], "caution": "The crystal's structure or ground state is in some doubt; see the notes after the results.", "values": {"filled_shells": {"Ti 3d": {"electrons_per_atom": 2.9, "centre_eV": -1.71, "lower_mark_eV": -4.6, "upper_mark_eV": -0.3}, "Rh 4d": {"electrons_per_atom": 8.2, "centre_eV": -3.05, "lower_mark_eV": -4.2, "upper_mark_eV": -1.4}, "Ga 4s": {"electrons_per_atom": 1.1, "centre_eV": -7.05, "lower_mark_eV": -9.5, "upper_mark_eV": -3.2}, "Ga 4p": {"electrons_per_atom": 2.5, "centre_eV": -3.21, "lower_mark_eV": -7.2, "upper_mark_eV": -1.0}}, "states_at_the_fermi_level_per_eV_per_atom": 0.63, "mean_states_per_eV_per_atom_in_ranges_from_the_fermi_level": {"−1.5 to 0 eV": 0.69, "−0.3 to 0 eV": 0.59, "0 to 0.3 eV": 0.71, "0 to 1.5 eV": 0.76}, "shares_at_the_fermi_level_percent": {"Ti 3d": 74, "Ga 4p": 11, "Rh 4d": 8, "Ga 4s": 2, "the rest": 5}, "states_at_the_fermi_level_per_eV_per_atom_of_its_element": {"Ti 3d": 0.94, "Rh 4d": 0.61, "Ga 4s": 0.024, "Ga 4p": 0.16}}, "structure": {"cell": {"a": 3.903, "b": 7.882, "c": 11.99}, "sites": [["Ti", "4g", 0, 0.2454, 0], ["Ti", "8l", 0, 0.2493, 0.3329], ["Rh", "2b", 0, 0.5, 0.5], ["Ga", "2c", 0.5, 0.5, 0], ["Ga", "4i", 0, 0, 0.1615], ["Ga", "4j", 0.5, 0, 0.3354]], "relaxed_in": "r²SCAN", "starting_structure": "a calculated one from the Alexandria database"}, "ground_state": {"method": "r²SCAN", "program": "our DFT code", "energy_above_hull_meV_per_atom": 25, "magnetic_order": "antiferromagnetic"}, "notes_on_the_results": {"notes": ["Within 1.5 eV of the Fermi level the density of states, per eV and atom and averaged over about 0.1 eV, is highest (1.14) at the upper end of that range. Within 1.5 eV of the Fermi level it is lowest (0.57) at −0.20 eV.", "The remaining notes are on the crystal's structure and ground state.", "DFT often gives a metal weak moments that the real one lacks, so this one's may not be real.", "In its magnetic order, a distortion shifts atoms by up to 0.01 Å, which is averaged out in the structure that is given."]}, "run_times": {"this_property": ["Our DFT code, r²SCAN single point with density of states (24 atoms, 180 k-points, 10×10×10 k-mesh for the density of states, spin-polarised): 3.4 min on 16 vCPUs (AMD EPYC)."]}}